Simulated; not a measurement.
{"formula": "C24H24N4O4Si", "space_group": "P-1", "property": "orbital make-up of the electronic states", "method": {"name": "r²SCAN+rVV10, with Löwdin's projections of the states", "program": "our DFT code", "known_error": "In our tests on 61 crystals, our DFT code and VASP agreed within 0.05 eV on a centre and 1 point on a share nine times in ten, but another choice of orbitals often changes a share by 10 to 60% of itself, and typically moves a centre by 0.1 eV, or by 0.3 for an early metal's d and 0.7 for a metal's p."}, "notes": ["Our DFT code projects the states on free atoms' orbitals, made orthogonal by Löwdin's method, and our own script averages over energy, so counts and shares are approximate.", "A shell's centre is the mean energy of the middle 80% of its filled states, over all its element's atoms, and its marks are the means around their 10% and 90% points. Its count includes its share of the bonds, so a formally empty shell has one too.", "What a shell has below the lowest energy that is counted, as in the 2s bands of N, O and F, is left out, so its count can be short.", "Energies are from the valence-band top, and states are counted down to −12 eV. A shell may have gaps between its marks, so its centre is a mean and needn't be a level. Weight in a distant band can pull a mark far out, and the centre too.", "The shares of the highest filled and the lowest empty state are means over any states that are degenerate with them. Those within 0.3 eV can differ, since a flatter band nearby can outweigh that state.", "The rest of the states lies in shells that aren't named, such as most elements' outer s, or in no orbital, as between the atoms.", "The remaining notes are on the crystal's structure and ground state.", "In a crystal of molecules, the gap in r²SCAN+rVV10 was typically 35 to 45% narrower than by G₀W₀ in our tests."], "structure": {"cell": {"a": 7.572, "b": 8.728, "c": 8.982, "alpha": 80.79, "beta": 90.78, "gamma": 66.68}, "sites": [["N", "2i", 0.0254, 0.1887, 0.0406], ["N", "2i", 0.2313, 0.9439, 0.8942], ["H", "2i", 0.165, 0.0624, 0.3744], ["H", "2i", 0.1691, 0.3466, 0.3697], ["H", "2i", 0.1906, 0.8766, 0.62], ["H", "2i", 0.2157, 0.4352, 0.6121], ["H", "2i", 0.199, 0.6364, 0.3887], ["H", "2i", 0.2497, 0.2451, 0.8547], ["H", "2i", 0.3216, 0.3534, 0.0946], ["H", "2i", 0.3683, 0.7211, 0.4257], ["H", "2i", 0.3942, 0.1357, 0.1751], ["H", "2i", 0.4482, 0.526, 0.3592], ["H", "2i", 0.4788, 0.2608, 0.2633], ["H", "2i", 0.4589, 0.4154, 0.8908], ["Si", "1a", 0, 0, 0], ["C", "2i", 0.0422, 0.6837, 0.9101], ["C", "2i", 0.1852, 0.1028, 0.4792], ["C", "2i", 0.1896, 0.2614, 0.4766], ["C", "2i", 0.2018, -0.0028, 0.6166], ["C", "2i", 0.2148, 0.3114, 0.6118], ["C", "2i", 0.2259, 0.0484, 0.752], ["C", "2i", 0.2342, 0.2049, 0.7496], ["C", "2i", 0.289, 0.7474, 0.1935], ["C", "2i", 0.3295, 0.6498, 0.3508], ["C", "2i", 0.3895, 0.8056, 0.9406], ["C", "2i", 0.4101, 0.6985, 0.0819], ["C", "2i", 0.4411, 0.24, 0.1529], ["O", "2i", 0.102, 0.5563, 0.8601], ["O", "2i", 0.1343, 0.8876, 0.1727]], "relaxed_in": "r²SCAN+rVV10", "starting_structure": "a measured one from the Crystallography Open Database"}, "values": {"filled_shells": {"N 2p": {"electrons_per_atom": 3.8, "centre_eV": -4.06, "lower_mark_eV": -9.1, "upper_mark_eV": -0.7}, "H 1s": {"electrons_per_atom": 0.7, "centre_eV": -5.2, "lower_mark_eV": -9.0, "upper_mark_eV": -3.0}, "Si 3p": {"electrons_per_atom": 1.3, "centre_eV": -7.22, "lower_mark_eV": -9.3, "upper_mark_eV": -3.4}, "C 2p": {"electrons_per_atom": 2.7, "centre_eV": -4.62, "lower_mark_eV": -8.6, "upper_mark_eV": -0.9}, "O 2p": {"electrons_per_atom": 4.6, "centre_eV": -4.38, "lower_mark_eV": -8.1, "upper_mark_eV": -1.0}}, "shares_within_0.3_eV_of_the_valence_band_top_percent": {"C 2p": 57, "N 2p": 24, "O 2p": 15, "H 1s": 2, "the rest": 2}, "shares_within_0.3_eV_of_the_conduction_band_bottom_percent": {"C 2p": 62, "N 2p": 16, "H 1s": 9, "O 2p": 8, "the rest": 4}, "shares_of_the_highest_filled_state_percent": {"C 2p": 57, "N 2p": 24, "O 2p": 14, "H 1s": 2, "the rest": 3}, "shares_of_the_lowest_empty_state_percent": {"C 2p": 61, "N 2p": 16, "H 1s": 10, "O 2p": 9, "the rest": 5}}, "ground_state": {"method": "r²SCAN+rVV10", "program": "our DFT code", "energy_above_hull_meV_per_atom": 201, "magnetic_order": "none"}, "notes_on_the_results": {"notes": ["The remaining notes are on the crystal's structure and ground state.", "Its volume ends 5% smaller than in the measured structure from which it began. The calculation leaves out thermal and zero-point expansion."]}, "run_times": {"this_property": ["Our DFT code, r²SCAN+rVV10 single point with density of states (57 atoms, 48 k-points, 392-point k-mesh for the density of states): 72 s on 16 vCPUs (AMD EPYC)."]}}